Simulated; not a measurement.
{"formula": "NbS3", "space_group": "P2_1/c", "property": "point defect", "of": {"defect": "Cl on S's site", "site": ["S", "4e", 0.1328, 0.0729, 0.9184]}, "method": {"name": "r²SCAN+rVV10 supercell at one k-point, searched from several starting structures in PBEsol, corrected for its size, and set against HSE06's band edges", "program": "VASP 6.6.1, with our DFT code for the band edges and the permittivity, and pydefect 0.10.1 for the correction"}, "notes": ["Cl₂ is taken as no richer than at 1000 K and 1 bar, and all else is at 0 K.", "Only the nearest neighbours are listed, so longer bonds may be left out."], "caution": "The crystal's structure or ground state is in some doubt; see the notes after the results.", "structure": {"cell": {"a": 6.755, "b": 4.995, "c": 18.222, "beta": 90.07}, "sites": [["Nb", "4e", 0.0973, 0.1346, 0.1723], ["Nb", "4e", 0.3508, 0.6351, 0.3231], ["S", "4e", 0.1144, 0.6348, 0.2184], ["S", "4e", 0.1328, 0.0729, 0.9184], ["S", "4e", 0.1324, 0.6701, 0.9219], ["S", "4e", 0.3661, 0.135, 0.272], ["S", "4e", 0.3763, 0.1646, 0.5928], ["S", "4e", 0.3772, 0.5673, 0.5937]], "relaxed_in": "r²SCAN+rVV10", "starting_structure": "a calculated one from the Open Quantum Materials Database"}, "values": {"host_band_gap_eV": 1.1, "stable_charges": [1, 0, -1], "transition_levels": [{"charges": "+1/0", "above_valence_band_eV": 0.39, "below_conduction_band_eV": 0.71}, {"charges": "0/-1", "above_valence_band_eV": 0.67, "below_conduction_band_eV": 0.43}], "formation_energy_with_fermi_level_at_valence_band_top_eV": {"+1": 0.74, "0": 1.13, "-1": 1.8}, "formation_energy_with_fermi_level_in_mid_gap_eV": 1.13, "growth_for_these_energies": {"favours_the_defect": "most", "chemical_potentials_from_elements_at_0_K_eV": {"Cl": -1.37, "S": -0.13}, "in_equilibrium_with": ["solid NbS₂ from the Materials Project", "solid NbS₂Cl₂ from the Materials Project"]}, "unpaired_electrons": {"+1": 0, "0": 1, "-1": 0}, "capture_of_a_carrier": {"charge_before": -1, "captures": "hole", "zero_phonon_line_eV": 0.67, "relaxation_energy_eV": 0.15, "mean_phonon_energy_meV": 23, "huang_rhys_factor": 6.9, "classical_barrier_to_nonradiative_capture_eV": 0.43, "emission_peak_if_radiative_eV": 0.52, "emission_width_at_300_K_eV": 0.22}}, "ground_state": {"method": "r²SCAN+rVV10", "program": "our DFT code", "energy_above_hull_meV_per_atom": 21, "magnetic_order": "none"}, "notes_on_the_results": {"notes": ["Charges from +1 to −1 were calculated, in a supercell of 128 atoms whose images lie 12.1 Å apart. There, at one mean-value k-point, away from Γ, VASP relaxed eleven defect structures with PBEsol, and then, with r²SCAN+rVV10, the best at each charge that the defect held. A relaxation stops, often at its first step in the second functional, once it is predicted to gain under 4 meV more in the first or 8 meV in the second, and that gain is counted. One that runs out of steps may have up to 50 meV left. The size correction (after Kumagai and Oba) uses a static permittivity of 6.5 to 13.2 by axis. Of three sites it is on the one that is lowest at a charge of +1, by 0.17 and 0.67 eV in PBEsol. Its other charges were started only there, and on another site its levels may differ. Of the six sites that S has, only three were calculated.", "Aligned by the mean electrostatic potential, HSE06's valence-band top lies 0.36 eV below r²SCAN+rVV10's, and its conduction-band bottom 0.28 eV above r²SCAN+rVV10's, whose gap is 0.46 eV with the supercell's settings. Unless it is said below, a deep level stays put while those edges move, so its depth changes by that edge's shift.", "At a charge of +1, it has 2 Nb at 2.59 Å and 2 S at 2.72 to 2.82 Å, where S had 1 S at 2.01 Å and 2 Nb at 2.50 Å, and lies 0.4 Å off the site. At a charge of 0, with one unpaired electron and 65% of the atoms' spin on two Nb, it has 2 Nb at 2.60 Å and 3 S at 2.73 to 3.13 Å, where S had 1 S at 2.01 Å and 2 Nb at 2.50 Å, and lies 0.4 Å off the site. At a charge of −1, it has 2 Nb at 2.60 Å and 2 S at 2.72 to 2.80 Å, where S had 1 S at 2.01 Å and 2 Nb at 2.50 Å, and lies 0.4 Å off the site.", "At a charge of −1 the defect can capture a hole from the valence-band top, which frees 0.67 eV. The atoms then move, by 1.7 amu^½ Å in mass-weighted distance, and give 0.15 eV to phonons, so the emission peaks at 0.52 eV. By the forces that set off that motion, the phonons' mean energy is 23 meV, and so the Huang–Rhys factor is 6.9. That makes the band 0.14 eV wide at half its height in the cold, and 0.22 eV at 300 K. The two states' parabolas cross 0.43 eV up, which is the classical barrier to capture without light. Any error in HSE06's gap passes into these energies. Stiff modes rule the phonons' mean energy, so the Huang–Rhys factor is a lower bound. In our tests in GaN, this method's emission peaks were 0.15 to 0.9 eV too low.", "At a charge of −1 the extra electrons spread widely from each of the search's usual starting structures that settled in PBEsol, whose conduction band lies too low. So three distorted starting structures were relaxed again at a k-point where that band lies 0.27 eV higher. The lowest structure that kept those electrons localised was relaxed in r²SCAN+rVV10 at the usual k-point, and kept them there too.", "The remaining notes are on the crystal's structure and ground state.", "The crystal lies 21 meV per atom above another structure of this formula, one from the Materials Project in space group P2_1/m.", "In r²SCAN+rVV10, a gap as narrow as this crystal's is often half the real one, or less."], "on_the_method": {"known_error": "Twenty donors' levels were 0.15 eV from measured ones on average, but the seven deeper than 0.1 eV were 0.4 off and the worst 1.4; formation energies were 0.5 eV off for Schottky and Frenkel pairs, nearly all in halides, and a like calculation of neutral oxygen vacancies was 0.8 eV off."}}, "run_times": {"this_property": ["Our DFT code, r²SCAN single point (32 atoms, 16 k-points): 17 s on 4 vCPUs (AMD EPYC).", "Our DFT code, r²SCAN single point (32 atoms, 60 k-points): 17 s on 16 vCPUs (AMD EPYC).", "Our DFT code, r²SCAN single point with band energies, 3 runs (32 atoms, 40 k-points): from 16 s (bands at 9 k-points) to 35 s (bands at 97 k-points) on 16 vCPUs (AMD EPYC), summing to 74 s.", "Our DFT code, HSE06 single point with band energies (32 atoms, 24 k-points, bands at 2 k-points): 5.5 min on 32 vCPUs (AMD EPYC).", "Our DFT code, r²SCAN single point with band energies (32 atoms, 36 k-points, bands at 4 k-points): 10 s on 16 vCPUs (AMD EPYC).", "Our DFT code, r²SCAN DFPT Γ-point phonons, permittivity and Born charges with their ground state (32 atoms, 60 k-points, further k-points of its own for the field's response): 9.7 min on 16 vCPUs (AMD EPYC).", "pydefect, finite-size charge corrections, 13 runs: 2 to 5 s each on 4 vCPUs, summing to 42 s.", "Its runs, timed or not, include those on the perfect crystal, and any on an element, but not those behind its hull of competing phases."]}}